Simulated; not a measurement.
{"formula": "C6H16AuBF4N4", "space_group": "C2/c", "property": "Bader charges", "method": {"name": "r²SCAN+rVV10, with Bader's analysis of the density", "program": "our DFT code", "known_error": "In our tests on over 100 crystals, our DFT code's and VASP's mean charges of an element differed by 0.01 e in the median, and by about 0.3 e at most, in perchlorates, where our DFT code's match a calculation with all the electrons."}, "notes": ["Sites are numbered by element in the order of the structure's list, and are given only where an element's atoms differ by 0.05 e or more.", "A Bader charge is not an oxidation state: in a salt it's usually smaller, and in an alloy it also counts how the atoms share the space.", "Our own script averages the atoms' charges, and gives any maximum of the density on a bond between two like atoms of a non-metal or metalloid to those atoms.", "The values leave out spin–orbit coupling.", "The remaining notes are on the crystal's structure and ground state.", "In a crystal of molecules, the gap in r²SCAN+rVV10 was typically 35 to 45% narrower than by G₀W₀ in our tests.", "With spin–orbit coupling a gap in r²SCAN+rVV10 is usually too narrow, so it needn't be nearer the real one than the gap without."], "structure": {"cell": {"a": 11.79, "b": 14.308, "c": 6.654, "beta": 94.48}, "sites": [["N", "8f", 0.221, 0.0701, 0.1803], ["N", "8f", 0.2303, 0.9117, 0.1905], ["H", "8f", 0.0966, 0.1625, 0.0511], ["H", "8f", 0.0997, 0.4479, 0.2232], ["H", "8f", 0.12, 0.3385, 0.3437], ["H", "8f", 0.122, 0.1704, 0.3176], ["H", "8f", 0.134, 0.4418, 0.4877], ["H", "8f", 0.188, 0.1494, 0.6974], ["H", "8f", 0.1962, 0.4268, 0.8513], ["H", "8f", 0.2245, 0.2139, 0.1591], ["Au", "4e", 0, 0.9856, 0.25], ["B", "4e", 0, 0.6949, 0.25], ["C", "8f", 0.1495, 0.4103, 0.3427], ["C", "8f", 0.162, 0.1592, 0.1769], ["C", "8f", 0.1682, 0.011, 0.7006], ["F", "8f", 0.0571, 0.3617, 0.8974], ["F", "8f", 0.0792, 0.2489, 0.6596]], "relaxed_in": "r²SCAN+rVV10", "starting_structure": "a measured one from the Crystallography Open Database"}, "values": {"mean_charges_e": {"N": -1.32, "H": 0.16, "Au": 0.18, "B": 2.52, "C": 0.59, "F": -0.87}, "charges_of_unlike_sites_e": {"H1": 0.06, "H2": 0.04, "H3": 0.07, "H4": 0.05, "H5": 0.04, "H6": 0.48, "H7": 0.47, "H8": 0.04, "C1": 0.34, "C2": 0.34, "C3": 1.1}, "mean_basin_volumes_Å3": {"N": 12.8, "H": 5.4, "Au": 26.8, "B": 1.0, "C": 8.3, "F": 15.7}}, "ground_state": {"method": "r²SCAN+rVV10", "program": "our DFT code", "energy_above_hull_meV_per_atom": 152, "magnetic_order": "none"}, "notes_on_the_results": {"notes": ["The remaining notes are on the crystal's structure and ground state.", "Its volume ends 6% smaller than in the measured structure from which it began. The calculation leaves out thermal and zero-point expansion."]}, "run_times": {"this_property": ["Our DFT code, r²SCAN+rVV10 single point with Bader charges (64 atoms, 80 k-points): 62 s on 16 vCPUs (Intel Xeon)."]}}